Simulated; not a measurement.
{"formula": "MgTiRhAl", "space_group": "F-43m", "property": "dielectric response", "method": {"name": "r²SCAN perturbation theory, at 0 K", "program": "dft"}, "notes": ["In our tests on crystals that have gaps under 1.5 eV and no Pb or Bi, the electronic permittivity was up to 40% off.", "The indices and the reflectance, at normal incidence, hold well below the gap and above the vibrations, and the polarisability is by Clausius and Mossotti's relation.", "The listed frequencies are harmonic, at Γ and transverse, with each degenerate set given once. Stability away from Γ wasn't calculated.", "The static permittivity is for a cell that keeps its shape, so it leaves out any part from a piezoelectric strain.", "The remaining notes are on the crystal's structure and ground state.", "In an intermetallic compound, boride, carbide or silicide of a transition metal, the gap in r²SCAN can be too wide as well as too narrow."], "caution": "Some of these results are doubtful; see the notes after them.", "structure": {"cell": {"a": 6.227}, "sites": [["Mg", "4a", 0, 0, 0], ["Ti", "4c", 0.25, 0.25, 0.25], ["Rh", "4b", 0.5, 0.5, 0.5], ["Al", "4d", 0.75, 0.75, 0.75]], "relaxed_in": "r²SCAN", "starting_structure": "a calculated one from the Open Quantum Materials Database"}, "values": {"static_permittivity": 39.8, "electronic_permittivity": 21.5, "ionic_permittivity": 18.2, "refractive_index": 4.64, "principal_refractive_indices": [4.641, 4.641, 4.641], "birefringence": 0.0, "reflectance_below_the_gap": 0.417, "electronic_polarisability_Å3_per_formula_unit": 12.6, "static_permittivity_tensor": [[39.8, 0, 0], [0, 39.8, 0], [0, 0, 39.8]], "electronic_permittivity_tensor": [[21.5, 0, 0], [0, 21.5, 0], [0, 0, 21.5]], "born_charges_e": [{"site": "Mg", "mean": 2.19}, {"site": "Ti", "mean": 2.35}, {"site": "Rh", "mean": -5.95}, {"site": "Al", "mean": 1.41}], "infrared_active_frequencies_cm-1": [181, 272, 369], "permittivity_that_each_adds": [18.2, 0.02, 0.01], "other_optical_frequencies_cm-1": [], "highest_polar_longitudinal_frequency_cm-1": 369}, "ground_state": {"method": "r²SCAN", "program": "dft", "energy_above_hull_meV_per_atom": 66, "magnetic_order": "none"}, "notes_on_the_results": {"notes": ["The k-mesh may be coarse for the vibrations. It wasn't refined further, since a small error in their forces would change the static permittivity by under 4%.", "The least direct gap is only 1.50 eV in r²SCAN, whose gaps are usually too narrow, so the electronic permittivity and the figures that grow with it may be too large. In our tests r²SCAN's ε∞ was 7% above measurement in GaAs, but 29% in Cu₂O, whose band edge has d states.", "Of the 18.2 that the ions add to the mean permittivity, 18.2 comes from the vibration at 181 cm⁻¹ (kinetic energy 48% Rh, 23% Mg and 20% Ti). The polar vibrations' mean frequency, weighted by what each adds and taken over inverse squares, is 181 cm⁻¹.", "The lowest optical vibration's kinetic energy is 48% Rh, 23% Mg and 20% Ti, and the highest one's 62% Mg, 27% Al and 10% Ti."], "on_the_method": {"known_error": "In our tests against measurements, in r²SCAN, electronic permittivities over 5, in transition metals' compounds, were typically 16% too high (12 crystals), and static ones from 20 to 40 were 16% off (20, mostly measured at room temperature)."}}, "run_times": {"this_property": ["r²SCAN DFPT Γ-point phonons, permittivity and Born charges with their ground state (4 atoms, 7×7×7 k-mesh, further k-points of its own for the field's response): 10 s on 4 vCPUs (AMD EPYC)."]}}